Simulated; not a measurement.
{"formula": "TiAuZn", "space_group": "P-6m2", "property": "plasma frequency and Fermi velocity", "method": {"name": "r²SCAN", "program": "The DFT code and BoltzTraP2 26.3.1", "known_error": "In our tests on 28 metals, its plasma frequencies missed the measured ones by 13% in the median and were mostly too high, most of all in the magnets Fe and FeSn, at 1.7 and 2.6 times the measured."}, "notes": ["BoltzTraP2 interpolated the bands from 900 irreducible k-points. The sums over the Fermi surface are at 300 K, without spin–orbit coupling. The plasma frequency is Drude's, unscreened. All electrons are taken to have one mean free path λ, which isn't calculated. Correlations that make electrons heavier are left out.", "These are the figures of the magnetic order that is given, and can change much with that order.", "The remaining notes are on the crystal's structure and ground state.", "A non-collinear magnetic order, of which none was calculated, may be lower.", "r²SCAN can give a metal moments that are too large, or that the real one lacks, and can choose the wrong order."], "caution": "The crystal's structure or ground state is in some doubt; see the notes after the results.", "values": {"plasma_frequency_eV": 3.6, "rms_fermi_velocity_1e5_m_per_s": 3.76, "resistivity_times_mean_free_path_1e-16_ohm_m2": 15.2, "lowest_plasma_frequency_eV": 2.61, "highest_plasma_frequency_eV": 5.03, "resistivity_times_mean_free_path_along_best_axis_1e-16_ohm_m2": 8.3, "resistivity_times_mean_free_path_along_worst_axis_1e-16_ohm_m2": 26.0}, "structure": {"cell": {"a": 4.386, "c": 2.903}, "sites": [["Ti", "1a", 0, 0, 0], ["Au", "1d", "1/3", "2/3", 0.5], ["Zn", "1f", "2/3", "1/3", 0.5]], "relaxed_in": "r²SCAN", "starting_structure": "a calculated one from the Alexandria database"}, "ground_state": {"method": "r²SCAN", "program": "dft", "energy_above_hull_meV_per_atom": 50, "magnetic_order": "antiferromagnetic"}, "notes_on_the_results": {"notes": ["The plasma frequency is 2.61 eV in the ab plane and 5.03 along c, with a root mean square of 3.60. On their own k-mesh, these sums have 0.57 states per eV and atom at the Fermi level.", "The resistivity times λ is 26.0 × 10⁻¹⁶ Ω m² in the ab plane and 8.30 along c, with a harmonic mean of 15.2.", "The remaining notes are on the crystal's structure and ground state.", "The crystal lies 50 meV per atom above another structure of this formula, one built by analogy with a form of CeAuZn, in space group P6_3/mmc."]}, "run_times": {"this_property": ["r²SCAN single point with band energies, 5 runs (6 atoms, 910 k-points, spin-polarised): from 18 s (bands at 147 k-points) to 79 s (bands at 900 k-points) on 16 vCPUs, summing to 3.6 min.", "BoltzTraP2, band interpolation and Boltzmann transport, 3 runs (6 atoms, 12 bands): from 5 s (147 irreducible k-points) to 11 s (900 irreducible k-points) on 4 vCPUs (AMD EPYC), summing to 23 s.", "Together these used 59 vCPU-minutes."]}}